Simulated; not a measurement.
{"formula": "DyVO4", "space_group": "I4_1/amd", "property": "relaxed structure and ground state", "method": {"name": "AM05", "program": "VASP 6.6.1", "in_general": "The crystal is relaxed with density functional theory in VASP, a plane-wave PAW code, using AM05, a GGA functional, with spin. DFT starts from a learned potential's guess (PET-MAD or PET-OMat) where that lies near the starting structure, and from the starting structure too where the guess goes far. A few collinear magnetic orders are tried wherever a moment survives, and the relaxation keeps the starting symmetry unless such an order lowers it. All this is at 0 K, for perfectly ordered crystals, without zero-point energy, spin–orbit coupling, a Hubbard U or long-range dispersion forces. VASP gives the energies, forces and stresses, and our own optimiser moves the atoms and the cell, with the stress corrected for the finite cutoff.", "caveats": ["Holding 4f in the core can leave false steps in formation energy against La and Lu, which keep it in the valence. We haven't measured them in AM05. A frozen 4f shell overstates the lanthanides' contraction. In our r²SCAN tests against measured cells, insulators' volumes were typically 2% too large with Pr or Nd and 1 to 2% too small with Dy to Tm, against 0.5% too large with Y, La or Lu.", "Our PAW files hold the 4f electrons of Dy in the core, as those of a trivalent ion, so its 4f moments and levels are left out unless a method treats that shell by name."]}, "notes": ["Dy is calculated as trivalent, with its 4f electrons held in the core, so their moment and levels are left out.", "Holding 4f in the core can leave false steps in formation energy against La and Lu, which keep it in the valence. We haven't measured them in AM05. A frozen 4f shell overstates the lanthanides' contraction. In our r²SCAN tests against measured cells, insulators' volumes were typically 2% too large with Pr or Nd and 1 to 2% too small with Dy to Tm, against 0.5% too large with Y, La or Lu."], "values": {"volume_Å3_per_atom": 13.18, "density_g_per_cm3": 5.82, "band_gap_eV": 2.94, "least_direct_gap_eV": 2.94, "magnetic_order_without_4f_moments": "none"}, "structure": {"origin_choice": 2, "cell": {"a": 7.125, "c": 6.233}, "sites": [["Dy", "4a", 0, 0.75, 0.125], ["V", "4b", 0, 0.25, 0.375], ["O", "16h", 0, 0.0659, 0.1999]], "relaxed_in": "AM05", "starting_structure": "a measured one from the Crystallography Open Database", "before_relaxation": {"space_group": "I4_1/amd", "origin_choice": 2, "cell": {"a": 7.143, "c": 6.313}, "sites": [["Dy", "4a", 0, 0.75, 0.125], ["V", "4b", 0, 0.25, 0.375], ["O", "16h", 0, 0.065, 0.199]]}}, "measured": ["Measured at an unlisted temperature: a = 7.143 Å and c = 6.313 Å (Fuess and Kallel, Journal of Solid State Chemistry 5, 11, 1972; COD 1526060). The relaxed volume is 1.8% smaller. In the measured cell, the relaxed fractional coordinates put every atom within 0.01 Å of its measured place."], "notes_on_the_results": {"notes": ["Relaxed DyVO₄: space group I4_1/amd, 12 atoms in the primitive cell, 13.18 Å³ per atom, 5.82 g/cm³", "Neighbours: Dy has 8 O (4 at 2.30 and 4 at 2.41 Å) [distorted DyO₈ triangular dodecahedron]. V has 4 O at 1.71 Å [VO₄ tetrahedron, angles 100 to 114°]. O has 1 V at 1.71 Å and 2 Dy at 2.30 and 2.41 Å. The shortest Dy–V distance is 3.12 Å, Dy–Dy 3.89 Å and V–V 3.89 Å.", "Elemental O couldn't be calculated in AM05, so there is no formation energy.", "Magnetism: no moments survive from a start with parallel spins. Dy's 4f moment is left out, since its 4f electrons are held in the core.", "Band gap (AM05): 2.94 eV, direct, at Γ. The valence bands are as high at a point near k = (0, 0, 0.21), to within 0.01 eV. Here k is in the reciprocal axes of the conventional cell."]}, "run_times": {"this_calculation": ["VASP, AM05 single point, 2 runs (12 atoms): 20 s (3×3×3 k-mesh, spin-polarised, light settings) and 58 s (5×5×5 k-mesh) on 16 vCPUs (AMD EPYC).", "The learned potential PET-OMat, finite-difference Hessian to precondition DFT's relaxation (12 atoms): 15 s on 4 vCPUs (AMD EPYC).", "VASP, AM05 relaxation (12 atoms, 3×3×3 k-mesh, 4 steps): 66 s on 16 vCPUs (Intel Xeon).", "VASP, AM05 single point with band energies (12 atoms, 4×4×4 k-mesh, bands at 69 k-points): 90 s on 16 vCPUs (AMD EPYC).", "Together these used 63 vCPU-minutes."]}}